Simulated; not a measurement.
{"formula": "NiTiO3", "space_group": "P1", "property": "relaxed structure and formation energy", "method": {"name": "r²SCAN+U (U = 2.4 eV on Ni and 1.4 eV on Ti)", "program": "dft", "known_error": "On oxides and halides with a U in our tests, it missed measured formation enthalpies by 0.03 eV per atom and volumes by 1% on average. Its competing phases and elements may have used any of our builds. Put on one zero, their energies agreed within 0.13 meV per atom in nine of ten, but about one magnetic run in fifty ended in another state."}, "notes": ["A learned potential took the relaxation's first steps, and DFT finished it. No distortion of lower symmetry was looked for, except any that an order of spins or orbitals brings, so the crystal may be unstable against one.", "The hull is built from a list of measured and predicted phases of these elements, in the same method. Most of those were relaxed by a learned potential and then loosely by DFT, which in a few left the potential's cell as it was.", "The energies of the metals with a U, and of O₂, F₂ and Cl₂, each have a shift that is fitted to measured formation enthalpies.", "A label such as Ni1 counts that element's sites, in the structure's order.", "The formation energy is relative to Ni's fitted energy, Ti's fitted energy and O₂'s fitted energy.", "In our tests on oxides of divalent Mn or Ni, the gap in r²SCAN with a U was mostly too narrow, by up to 1.8 eV.", "r²SCAN+U can choose the wrong magnetic order, or give one to a crystal that really has none."], "caution": "Some of these results are doubtful; see the notes after them.", "values": {"formation_energy_eV_per_atom": -2.467, "energy_above_hull_meV_per_atom": 15, "band_gap_eV": 1.88, "gap_is_direct": false, "least_direct_gap_eV": 1.98, "density_g_per_cm3": 5.06, "volume_Å3_per_atom": 10.14, "magnetic_order": "ferrimagnetic", "kind_of_order_is_decided_in_this_method": false, "net_moment_μB_per_formula_unit": 0.33, "dimensions_of_bonding": 3, "is_polar": true, "nearest_neighbours_Å": {"Ti–O": 1.76, "Ni–O": 1.97}, "neighbours": {"Ni1, Ni2, Ni3, Ni4, Ni5, Ni6, Ni7, Ni8, Ni9, Ni10 and Ni11": "6 O at 1.97 to 2.19 Å [NiO₆ octahedron, uneven bonds, angles 78 to 105°]", "Ni12": "6 O at 1.97 to 2.29 Å [NiO₆ octahedron, uneven bonds, angles 78 to 104°]", "Ti1, Ti2, Ti3, Ti4, Ti6, Ti8, Ti9, Ti10, Ti11 and Ti12": "6 O at 1.84 to 2.17 Å [TiO₆ octahedron, uneven bonds, angles 77 to 106°]", "Ti5": "6 O (3 at 1.85 to 1.86 and 3 at 2.11 to 2.15 Å) [TiO₆ octahedron, uneven bonds, angles 78 to 103°]", "Ti7": "6 O (5 at 1.76 to 2.02 and 1 at 2.26 Å) [TiO₆ octahedron, uneven bonds, angles 74 to 106°]", "O1, O8, O9, O11, O12, O17, O21, O22, O23, O24, O25, O30, O33 and O35": "2 Ti at 1.88 to 2.10 Å and 2 Ni at 2.00 to 2.12 Å", "O2, O4, O5, O6, O7, O10, O14, O15, O18, O19, O26, O27, O28, O29 and O31": "2 Ti (1 at 1.85 to 1.87 and 1 at 2.09 to 2.14 Å) and 2 Ni at 2.01 to 2.15 Å", "O3 and O20": "1 Ti at 1.76 to 1.86 Å and 3 Ni at 2.02 to 2.14 Å", "O13": "3 Ti (1 at 1.85, 1 at 2.17 and 1 at 2.26 Å) and 1 Ni at 2.02 Å", "O16 and O32": "3 Ti at 1.95 to 2.15 Å and 1 Ni at 2.13 to 2.16 Å", "O34": "2 Ti at 1.84 and 1.95 Å (132° apart) and 2 Ni at 2.19 and 2.29 Å", "O36": "3 Ni (2 at 1.97 and 1 at 2.04 Å) and 1 Ti at 1.99 Å"}, "shortest_distances_of_other_pairs_Å": {"Ni–Ti": 2.79, "Ni–Ni": 2.83, "Ti–Ti": 2.83}, "lowest_mixture_of_other_formulas": [{"formula": "Ni2TiO4", "space_group": "Fd-3m", "share_of_atoms": 0.7, "formation_energy_eV_per_atom": -2.122, "structure_is_from": "Alexandria"}, {"formula": "TiO2", "space_group": "I4_1/amd", "share_of_atoms": 0.3, "formation_energy_eV_per_atom": -3.301, "structure_is_from": "the Materials Project"}], "energy_above_that_mixture_meV_per_atom": 9}, "measured": ["Measured on NiTiO3 (hexagonal, R-3): density 5 g/cm³ (298 K).", "Measured on NiTiO3 (R-3): formation enthalpy -1201 kJ/mol (298 K).", "Measured on NiTiO3 (R-3): formation enthalpy -1202.4 kJ/mol (298 K).", "Measured on TiNiO3 (R-3): saturation moment per atom 0.446 μB (in a saturating field, 1.5 K, pulsed-field magnetisation).", "Measured on TiNiO3 (R-3): volume 10.11 Å³/atom (diffraction).", "Measured on TiNiO3 (R-3): volume 10.08 Å³/atom (diffraction)."], "structure": {"cell": {"a": 5.041, "b": 5.443, "c": 25.07, "alpha": 93.48, "beta": 90.1, "gamma": 117.5}, "sites": [["Ni", "1a", 0, 0, 0], ["Ni", "1a", 0.0044, 1.002, 0.5001], ["Ni", "1a", 0.0103, 0.0092, 0.7517], ["Ni", "1a", 0.0697, 0.1331, 0.6164], ["Ni", "1a", 0.0649, 0.1305, 0.1172], ["Ni", "1a", 0.3291, 0.6603, 0.8363], ["Ni", "1a", 0.3347, 0.6657, 0.3337], ["Ni", "1a", 0.396, 0.7965, 0.951], ["Ni", "1a", 0.3996, 0.7969, 0.4507], ["Ni", "1a", 0.6666, 0.3324, 0.1672], ["Ni", "1a", 0.733, 0.4639, 0.2838], ["Ni", "1a", 0.7423, 0.4675, 0.7878], ["Ti", "1a", 0.0071, 0.0125, 0.249], ["Ti", "1a", 0.0521, 0.1137, 0.8657], ["Ti", "1a", 0.0591, 0.1141, 0.3675], ["Ti", "1a", 0.3393, 0.6795, 0.0826], ["Ti", "1a", 0.348, 0.6889, 0.5833], ["Ti", "1a", 0.3909, 0.781, 0.201], ["Ti", "1a", 0.4213, 0.8006, 0.7062], ["Ti", "1a", 0.6689, 0.3428, 0.9168], ["Ti", "1a", 0.6838, 0.344, 0.6707], ["Ti", "1a", 0.6753, 0.3446, 0.4153], ["Ti", "1a", 0.7239, 0.4518, 0.5331], ["Ti", "1a", 0.723, 0.4485, 0.0348], ["O", "1a", 0.002, 0.283, 0.3], ["O", "1a", 0.0654, 0.8432, 0.3203], ["O", "1a", 0.0712, 0.8417, 0.8195], ["O", "1a", 0.0762, 0.4875, 0.9034], ["O", "1a", 0.081, 0.4895, 0.4017], ["O", "1a", 0.1723, 0.7277, 0.521], ["O", "1a", 0.1699, 0.7292, 0.0214], ["O", "1a", 0.2282, 0.0704, 0.9309], ["O", "1a", 0.2314, 0.0698, 0.4311], ["O", "1a", 0.3216, 0.3128, 0.5501], ["O", "1a", 0.3176, 0.3087, 0.0514], ["O", "1a", 0.3341, 0.9499, 0.1335], ["O", "1a", 0.3445, 0.9644, 0.6299], ["O", "1a", 0.3974, 0.5102, 0.1538], ["O", "1a", 0.4128, 0.1562, 0.2352], ["O", "1a", 0.4224, 0.5147, 0.6527], ["O", "1a", 0.4447, 0.1663, 0.73], ["O", "1a", 0.506, 0.3958, 0.8546], ["O", "1a", 0.506, 0.3952, 0.3542], ["O", "1a", 0.5525, 0.723, 0.7647], ["O", "1a", 0.5635, 0.7366, 0.2648], ["O", "1a", 0.6513, 0.9717, 0.8849], ["O", "1a", 0.6539, 0.9751, 0.3845], ["O", "1a", 0.6702, 0.6168, 0.4662], ["O", "1a", 0.6662, 0.616, 0.9671], ["O", "1a", 0.7323, 0.1784, 0.4869], ["O", "1a", 0.7282, 0.1762, 0.9875], ["O", "1a", 0.7488, 0.8282, 0.5671], ["O", "1a", 0.7448, 0.8229, 0.0687], ["O", "1a", 0.8297, 0.0718, 0.6824], ["O", "1a", 0.8381, 0.062, 0.1877], ["O", "1a", 0.893, 0.41, 0.5999], ["O", "1a", 0.8955, 0.4033, 0.0983], ["O", "1a", 0.9869, 0.6321, 0.7106], ["O", "1a", 0.9858, 0.6418, 0.2179], ["O", "1a", 0.9995, 0.2941, 0.8026]], "relaxed_in": "r²SCAN+U (U = 2.4 eV on Ni and 1.4 eV on Ti)", "before_relaxation": {"source": "a calculated one from the Materials Project", "space_group": "P1", "cell": {"a": 5.077, "b": 5.499, "c": 25.248, "alpha": 93.62, "beta": 90.09, "gamma": 117.41}, "sites": [["Ni", "1a", 0, 0, 0], ["Ni", "1a", 0.0004, 0.9996, 0.5011], ["Ni", "1a", 0.0037, 0.0024, 0.7524], ["Ni", "1a", 0.0627, 0.1308, 0.6176], ["Ni", "1a", 0.0674, 0.1356, 0.117], ["Ni", "1a", 0.3242, 0.6526, 0.837], ["Ni", "1a", 0.3343, 0.6677, 0.3341], ["Ni", "1a", 0.3965, 0.7977, 0.9507], ["Ni", "1a", 0.3984, 0.7995, 0.4514], ["Ni", "1a", 0.6679, 0.3353, 0.1673], ["Ni", "1a", 0.7347, 0.4694, 0.2839], ["Ni", "1a", 0.7393, 0.4605, 0.788], ["Ti", "1a", 0.0097, 0.0196, 0.2491], ["Ti", "1a", 0.0487, 0.1064, 0.8659], ["Ti", "1a", 0.0574, 0.1143, 0.3682], ["Ti", "1a", 0.3424, 0.6857, 0.0824], ["Ti", "1a", 0.3424, 0.6878, 0.5842], ["Ti", "1a", 0.3909, 0.7825, 0.2013], ["Ti", "1a", 0.4154, 0.7945, 0.7072], ["Ti", "1a", 0.6698, 0.3443, 0.9167], ["Ti", "1a", 0.6736, 0.3367, 0.6717], ["Ti", "1a", 0.6756, 0.3487, 0.4157], ["Ti", "1a", 0.7171, 0.4475, 0.5342], ["Ti", "1a", 0.723, 0.4483, 0.0347], ["O", "1a", 0.0024, 0.2864, 0.3002], ["O", "1a", 0.0664, 0.8471, 0.3209], ["O", "1a", 0.0685, 0.8353, 0.82], ["O", "1a", 0.0736, 0.4855, 0.9037], ["O", "1a", 0.0793, 0.4927, 0.4023], ["O", "1a", 0.1702, 0.7271, 0.522], ["O", "1a", 0.1727, 0.7324, 0.0213], ["O", "1a", 0.2264, 0.0696, 0.931], ["O", "1a", 0.2281, 0.071, 0.4316], ["O", "1a", 0.3171, 0.3096, 0.551], ["O", "1a", 0.3199, 0.3118, 0.0511], ["O", "1a", 0.3358, 0.9534, 0.1334], ["O", "1a", 0.3357, 0.9595, 0.6308], ["O", "1a", 0.3997, 0.5146, 0.1541], ["O", "1a", 0.4135, 0.1615, 0.2356], ["O", "1a", 0.4156, 0.5085, 0.6544], ["O", "1a", 0.4357, 0.1589, 0.731], ["O", "1a", 0.5037, 0.3901, 0.8544], ["O", "1a", 0.5075, 0.3989, 0.3547], ["O", "1a", 0.5479, 0.7183, 0.7657], ["O", "1a", 0.5634, 0.7408, 0.2649], ["O", "1a", 0.649, 0.967, 0.8844], ["O", "1a", 0.6537, 0.9776, 0.3849], ["O", "1a", 0.6671, 0.6163, 0.467], ["O", "1a", 0.6668, 0.6164, 0.9666], ["O", "1a", 0.73, 0.1784, 0.4878], ["O", "1a", 0.7297, 0.1778, 0.9876], ["O", "1a", 0.7419, 0.8257, 0.5684], ["O", "1a", 0.7461, 0.8272, 0.0687], ["O", "1a", 0.8199, 0.0635, 0.6834], ["O", "1a", 0.8414, 0.0671, 0.1879], ["O", "1a", 0.8844, 0.4057, 0.6008], ["O", "1a", 0.8963, 0.407, 0.0982], ["O", "1a", 0.9791, 0.6218, 0.7115], ["O", "1a", 0.988, 0.6461, 0.218], ["O", "1a", 0.998, 0.2892, 0.8031]]}}, "notes_on_the_results": {"notes": ["Through its 6 O, each Ni shares faces with 0 to 1 Ni and 0 to 1 Ti, edges with 0 to 3 Ni and 0 to 3 Ti, and corners with 0 to 6 Ni (Ni–O–Ni 112 to 133°) and 3 to 9 Ti. Through its 6 O, each Ti shares faces with 0 to 1 Ni and 0 to 1 Ti, edges with 0 to 3 Ni and 0 to 3 Ti, and corners with 3 to 9 Ni and 0 to 6 Ti (Ti–O–Ti 116 to 135°).", "The crystal lies 15 meV per atom above another structure of this formula, a measured one (COD 9007389) in space group R-3. That structure has a formation energy of −2.482 eV per atom and 10.1 Å³ per atom, and is listed with 10 atoms in its primitive cell. On its own mesh of k-points, that structure's gap is 3.0 eV in r²SCAN+U (a full calculation may find another magnetic order, and a gap that differs by about 1 eV).", "The TiO₂ in the mixture lies 8 meV per atom below its usual form, which is in space group P4_2/mnm (COD 9001681).", "The magnetic order is undecided, since the lowest states are too close to rank with confidence.", "Occupations of the d shells' natural orbitals, out of 1 for each spin, with U = 2.4 eV on Ni and 1.4 eV on Ti: Ni1, majority 1.00 × 3, 0.99 × 2 and minority 1.00, 0.99 × 2, 0.14 × 2; Ni2, majority 1.00 × 3, 0.99 × 2 and minority 1.00, 0.99 × 2, 0.14 × 2; Ni3, majority 1.00 × 2, 0.99 × 3 and minority 0.99 × 3, 0.17, 0.14; Ni4, majority 1.00 × 2, 0.99 × 3 and minority 0.99 × 3, 0.15, 0.14. Other sites are left out.", "The band gap runs from the top of the valence bands at a point near k = (−0.21, 0.22, 0.46) in the majority spin to the bottom of the conduction bands at the zone-boundary point k = (0.5, 0, −0.5) in the other. The least direct gap within one spin lies at the zone-boundary point k = (0.5, −0.5, 0). Here k is in the reciprocal axes of the conventional cell."]}, "run_times": {"relaxation_and_ground_state": ["The learned potential PET-OMat, first guess at the structure, which DFT may not use (60 atoms): 25 s on 4 vCPUs (AMD EPYC).", "r²SCAN+U single point, 64 runs: from 27 s (60 atoms, 25 k-points, light settings) to 8.3 min (120 atoms, 25 k-points, spin-polarised, light settings) on 16 vCPUs, summing to 1.8 h.", "r²SCAN+U relaxation (60 atoms, 25 k-points, spin-polarised, 7 steps): 86 s on 16 vCPUs (AMD EPYC).", "r²SCAN+U single point with band energies, 2 runs (60 atoms, 112 k-points, spin-polarised): 4.2 min (bands at 45 k-points) and 5.7 min (bands at 77 k-points) on 16 vCPUs (AMD EPYC).", "Together these used 32 vCPU-hours."]}}